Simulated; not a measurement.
{"property": "capture of carriers at a defect's level", "host": "monoclinic HfO₂", "formula": "HfO2", "space_group": "P2_1/c", "defect": "Si on a site of Hf next to an interstitial N", "symbol": "Si_Hf–N_i", "level": "(-2/-3)", "method": "Every value is calculated by DFT, and not measured, in our plane-wave PAW DFT code. Each is under its method's name: the screened hybrid HSE06; DD-r²SCAN, which is r²SCAN with a share of 1/ε∞ = 0.22 of unscreened exact exchange; the middle-range hybrid HISS; or plain r²SCAN, whose gap is too narrow. The cell has 144 sites, on r²SCAN's lattice, with one mean-value k-point and smooth cutoffs centred on 510 eV (HSE06 and HISS) and 540 eV (DD-r²SCAN and r²SCAN). Each charge's start came from a search of many sites, shapes and spins in r²SCAN and HSE06, on an earlier build. HSE06 relaxed those starts. To find two states that a downhill path joins, one charge's structure is then given the other charge and relaxed. Each method relaxed both states at those spins, and followed each along the line through the minima, with closed shells kept unpolarised. Lower electronic states were searched for at both minima's structures, and not at the other points. The points take a looser SCF tolerance than the default, which moved a test's energy by under 0.2 meV. Where the carrier leaves its orbital on the defect, the difference of the two curves is extended as a straight line. Levels have Kumagai and Oba's correction (Phys. Rev. B 89, 195205), and count from that method's own band edges. The ions beyond the cell are added, as a second vibration that a point charge displaces, to the relaxation energies, Huang–Rhys factors, light, barriers and cross-sections. Cross-sections follow Alkauskas, Yan and Van de Walle (Phys. Rev. B 90, 075202), on each method's anharmonic curves. All take HSE06's electron–phonon coupling with the bands within 26 meV of the edge, uncorrected for the cell's charge, and a point charge's Sommerfeld factor at HSE06's harmonic mean mass. That analysis is by our own code. There is no spin–orbit coupling, dispersion term, vibrational entropy or narrowing of the gap by vibrations.", "lab_check": {"result": "This kind missed most of the marks that were set before it was compared with measurements. Only its levels passed. The figures are HSE06's, mostly for Si, Ge and GaN, and no gate oxide or silicon nitride was checked.", "levels": "Passed in HSE06 and DD-r²SCAN, and missed in the other two. 55 of 57 were found, and missed by 0.13 eV on average (10% of the gap), and by up to 0.67. DD-r²SCAN's missed by 0.13, HISS's by 0.18 and r²SCAN's by 0.28. Differences within a host missed by 0.14 eV, which is 90% of their mean size, though those over 0.2 eV had the right sign in 93% of pairs. The only three in oxides (Ga₂O₃ and ZnO) were all about 0.4 eV too shallow (34 to 71% of their depth). HSE06's gaps of GaN and AlN are 8% too narrow, and the other hybrids' 5 to 16% too wide. Oxides' gaps may be further off.", "relaxation_energies": "Missed. 20 were too large by 0.17 eV on average (53% of the measured mean), as an offset and not a factor, and the other hybrids' were larger still. In GaN about 0.07 eV of that comes from how the measured ones are defined. Changes within a host were good to 28%, and those over 0.1 eV had the right sign in 96% of pairs. Ten phonon energies were 37% too low, largely as they leave out the ions beyond the cell.", "light": "Missed. All 16 energies were too low, by 0.45 eV on average (17%; DD-r²SCAN's missed by 12% and HISS's by 11%) and by up to 1.3 in ZnO, though changes over 0.2 eV within a host all had the right sign. Ten widths in GaN were within 11% on average, but their order was unreliable.", "cross_sections": "Missed badly. 30 of 44 got a value. The 16 that release under three times their relaxation energy were off by a median factor of 10, and by up to 10⁵. The other 14 were off by a median factor of about 6,000, and by up to 10¹⁰ or more, nearly all too low, as were all 7 at attractive centres.", "barriers": "Missed. The cross-sections' own had a value for only 11, which missed by 0.02 eV on average, or as much as their size. Of the 16 classical barriers on the curves, 8 were under 0.1 eV, and the rest were 0.12 to 2.3 eV. So a high barrier or a small cross-section here doesn't show that the real capture is slow."}, "known_error": "A random sample, of 69 levels of 25 defects, was repeated in HSE06 in a cell about twice as large, at one k-point. In gaps over 2 eV the levels moved by 0.3% of the gap on average, the relaxation energies by 1.5% of their mean and the barriers by 5% of theirs. In narrower gaps those were 1.3%, 7% and 27%, the last mostly in a few cases. Cross-sections typically moved under twofold, but at worst by over 10⁵ (in Ge). By the later, fuller set of those repeats, about one in nine distances between the minima, and one in seven Huang–Rhys factors, moved by 10% or more. Searching 26 crossings in all coordinates changed their barriers by about 20% of their mean, and lowered 5 by over 0.1 eV. In a small cell, VASP's HSE06 repeated 172 sums of the two relaxation energies to 0.3% of their mean in the wider gaps, and to 0.5% in the narrower. In one more it ended in another electronic state, and was 55% higher. A barrier that rests on an extended curve is rough. Searching 61 defects again, with three times the random moves, found a lower state at 7 of their 183 stable charges (4%).", "definitions": "Q is the mass-weighted distance along the straight line from the higher charge's minimum (x = 0) to the lower's (x = 1). A charge's relaxation energy is its energy at the other's structure above its own minimum. Its phonon energy is from the cell's curvature along Q about that minimum, and its Huang–Rhys factor counts the phonons in its relaxation. A barrier on the curves is the least classical energy at which the two states meet, with the carrier at its band's edge. Tunnelling or a crossing off the line can make a real activation energy far lower, and a repulsive centre's field adds to it. Marcus's is (released − λ)²/4λ, for the mean relaxation energy λ, where the two are within twofold. A capture is inverted if it releases more than the final charge's relaxation energy. Light's energies are vertical ones, between the level and that band's edge. They're given where they lie in the gap and both charges keep the carrier on the defect, and don't show that it glows. A width is at half height, for a Gaussian. It takes one vibration along the line for all those in the cell, and so is narrower than they would give wherever soft and stiff ones both take part. A cross-section is for direct capture by many phonons alone, into one final structure, and is the coefficient over √(3kT/m), with the density-of-states mass. It leaves out capture through excited or hydrogen-like states, other vibrations, Auger capture and light, so a real one can be far larger. The carrier is taken to be in its band, though many oxides trap holes by themselves. A host's atom between the sites, with an empty site beside it, has sometimes just swung aside by about 1 Å, with its bonds whole. A small v is a vacancy.", "notes_with_values_in_HSE06_unless_they_name_another_method": ["In this host HSE06 traps a hole with no defect, about 0.11 eV from its band's edge. So a defect binds one only by as much as its level is deeper than that.", "Some of these results are doubtful; see the notes after them."], "band_gap_eV": {"HSE06": 5.72, "DD-r²SCAN": 6.58, "HISS": 6.58, "r²SCAN": 4.59}, "level_above_valence_band_eV": {"HSE06": 3.27, "DD-r²SCAN": 3.82, "HISS": 3.99, "r²SCAN": 2.52}, "distance_between_the_minima_u½Å": {"HSE06": 3.31, "DD-r²SCAN": 3.35, "HISS": 3.4, "r²SCAN": 3.19}, "longest_move_of_an_atom_Å": {"HSE06": 0.19, "DD-r²SCAN": 0.2, "HISS": 0.2, "r²SCAN": 0.18}, "part_of_each_relaxation_energy_from_ions_beyond_the_cell_eV": 0.28, "states": [{"charge": -2, "net_spin_μB": 1, "structure_in_HSE06": "One N lies between the sites, with 3 Hf at 2.14 to 2.20 Å and 6 O at 2.25 to 2.69 Å. One Si lies between the sites, with 4 O at 1.62 to 1.66 Å. A 7-fold site of Hf is empty, 5.15 Å from the N and 1.22 Å from the Si. Those two atoms are 3.97 Å apart.", "relaxation_energy_eV": {"HSE06": 1.3, "DD-r²SCAN": 1.35, "HISS": 1.41, "r²SCAN": 1.2}, "phonon_energy_meV": {"HSE06": 28, "DD-r²SCAN": 28, "HISS": 28, "r²SCAN": 27}, "Huang_Rhys_factor": {"HSE06": 40.0, "DD-r²SCAN": 42.0, "HISS": 43.0, "r²SCAN": 37.0}}, {"charge": -3, "net_spin_μB": 0, "structure_in_HSE06": "One N lies between the sites, with 3 Hf at 1.97 to 2.17 Å and 2 O at 2.37 to 2.46 Å. One O lies between the sites, with 1 Si at 1.63 Å, 3 Hf at 2.13 to 2.30 Å, 6 O at 2.31 to 2.65 Å and 1 N at 2.37 Å. One Si lies between the sites, with 4 O at 1.62 to 1.66 Å. A 7-fold site of Hf is empty, 5.08 Å from the N, 2.82 Å from the O and 1.18 Å from the Si. The two empty sites are 3.73 Å apart.", "relaxation_energy_eV": {"HSE06": 1.37, "DD-r²SCAN": 1.41, "HISS": 1.46, "r²SCAN": 1.28}, "phonon_energy_meV": {"HSE06": 30, "DD-r²SCAN": 30, "HISS": 30, "r²SCAN": 30}, "Huang_Rhys_factor": {"HSE06": 40.0, "DD-r²SCAN": 41.0, "HISS": 42.0, "r²SCAN": 37.0}}], "electron_capture": {"reaction": "Si_Hf–N_i(-2) + e⁻ → Si_Hf–N_i(-3)", "centre": "repulsive", "energy_released_eV": {"HSE06": 2.45, "DD-r²SCAN": 2.76, "HISS": 2.59, "r²SCAN": 2.07}, "Marcus's_barrier_eV": {"HSE06": 0.23, "DD-r²SCAN": 0.34, "HISS": 0.23, "r²SCAN": 0.14}, "emitted_light_eV": {"HSE06": 1.08, "DD-r²SCAN": 1.35, "HISS": 1.13, "r²SCAN": 0.79}, "its_width_at_0_K_eV": {"HSE06": 0.55, "DD-r²SCAN": 0.55, "HISS": 0.56, "r²SCAN": 0.53}, "absorbed_light_that_frees_the_carrier_eV": {"HSE06": 3.75, "DD-r²SCAN": 4.11, "HISS": 4.0, "r²SCAN": 3.27}, "doubts_on_the_cross_section": "The coupling along the line is very weak, as it is where symmetry forbids it, so other vibrations, or a band just past the edge, may carry the capture.", "direct_multiphonon_cross_section_at_300_K_cm²": {"HSE06": 8.9e-24, "DD-r²SCAN": "under 1e-24", "HISS": 6.7e-24, "r²SCAN": 9.3e-23}, "in_HSE06": {"coupling_eV_per_u½Å": 0.0007, "coupling_taken_at": "Si_Hf–N_i(-3)", "Sommerfeld_factor_at_300_K": 0.00016, "coefficient_at_300_K_cm³_per_s": 8.3e-17, "cross_section_cm²": {"150 K": "under 1e-24", "450 K": 1e-22}, "its_activation_energy_near_300_K_eV": 0.16}}, "hole_capture": {"reaction": "Si_Hf–N_i(-3) + h⁺ → Si_Hf–N_i(-2)", "centre": "attractive", "energy_released_eV": {"HSE06": 3.27, "DD-r²SCAN": 3.82, "HISS": 3.99, "r²SCAN": 2.52}, "barrier_rests_on_an_extended_curve_in": "DD-r²SCAN and r²SCAN", "Marcus's_barrier_eV": {"HSE06": 0.7, "DD-r²SCAN": 1.08, "HISS": 1.14, "r²SCAN": 0.33}, "emitted_light_eV": {"HSE06": 1.97, "DD-r²SCAN": 2.47, "HISS": 2.58, "r²SCAN": 1.32}, "its_width_at_0_K_eV": {"HSE06": 0.53, "DD-r²SCAN": 0.54, "HISS": 0.55, "r²SCAN": 0.51}, "absorbed_light_that_frees_the_carrier_eV": {"HSE06": 4.64, "DD-r²SCAN": 5.23, "HISS": 5.45, "r²SCAN": 3.8}, "doubts_on_the_cross_section": "The coupling along the line is very weak, as it is where symmetry forbids it, so other vibrations, or a band just past the edge, may carry the capture. An attractive centre often captures much faster through its hydrogen-like states.", "direct_multiphonon_cross_section_at_300_K_cm²": {"HSE06": "under 1e-24", "DD-r²SCAN": "under 1e-24", "HISS": "under 1e-24", "r²SCAN": 8.7e-21}, "in_HSE06": {"coupling_eV_per_u½Å": 0.0003, "coupling_taken_at": "Si_Hf–N_i(-2)", "Sommerfeld_factor_at_300_K": 45.0}}, "agreement_between_methods": {"the_level_lies": {"in the gap's upper half": "HSE06, DD-r²SCAN, HISS and r²SCAN"}, "the_lower_barrier_on_the_curves_is": {"the electron's": "HSE06, DD-r²SCAN, HISS and r²SCAN"}, "the_electron's_capture_is": {"inverted": "HSE06, DD-r²SCAN, HISS and r²SCAN"}, "the_hole's_capture_is": {"inverted": "HSE06, DD-r²SCAN, HISS and r²SCAN"}, "range_of_λ_among_the_hybrids_as_percent_of_its_mean": 7}, "atoms_in_HSE06": {"orbital_that_takes_the_carrier": "By Löwdin's projections at x = 0.5 and one k-point, which can make like atoms differ, it has 58% on N1 (mostly p), 11% on O5 (mostly p) and 9% on Hf1 (mostly d), and 2% on the half of the atoms that is furthest from the defect.", "bonds_and_near_distances_that_change_most_Å_from_-2_to_-3": ["Hf1–O12 2.353 → 2.622", "Hf1–N1 2.143 → 1.968", "Hf3–N1 2.200 → 2.077", "O4–Hf1 2.639 → 2.754", "Hf1–O11 2.274 → 2.377", "Hf3–O10 2.235 → 2.299"], "columns": "atom | place at x = 0, in Å from the defect's middle | move to x = 1, in Å | moments at x = 0 and 1, in μB | Bader charges likewise", "nearest_atoms": ["N1 | 1.42 1.49 -2.23 | 0.07 -0.02 0.12 | 0.66 0.00 | -1.26 -1.65", "Si1 | -0.29 -0.51 0.74 | -0.01 -0.01 0.04 | 0.00 0.00 | 3.29 3.29", "O1 | 0.42 0.22 2.00 | -0.04 0.01 0.04 | 0.00 0.00 | -1.54 -1.54", "O2 | -0.01 -2.12 0.69 | -0.02 -0.02 0.02 | 0.00 0.00 | -1.57 -1.57", "O3 | 0.71 0.25 -0.32 | 0.03 -0.05 0.07 | 0.01 0.00 | -1.55 -1.55", "O4 | -1.69 0.21 0.21 | -0.01 -0.03 0.01 | 0.00 0.00 | -1.57 -1.57", "Hf1 | -0.44 1.99 -1.29 | 0.17 -0.05 -0.07 | 0.04 0.00 | 2.71 2.61", "Hf2 | 2.53 1.64 -4.08 | -0.03 -0.03 0.05 | 0.00 0.00 | 2.73 2.72", "Hf3 | 2.17 -0.50 -1.69 | -0.03 0.04 -0.03 | 0.03 0.00 | 2.72 2.67", "O5 | 1.59 -0.19 -3.72 | 0.07 -0.09 -0.12 | 0.14 0.00 | -1.29 -1.36", "O6 | -0.35 -1.72 3.61 | -0.01 0.00 0.02 | 0.00 0.00 | -1.31 -1.31", "O7 | -2.86 -2.22 2.61 | 0.00 0.00 0.00 | 0.00 0.00 | -1.37 -1.37", "O8 | -2.35 0.70 2.78 | 0.00 0.00 0.00 | 0.00 0.00 | -1.35 -1.35", "O9 | 0.38 3.77 -1.79 | -0.04 0.07 0.00 | 0.03 0.00 | -1.33 -1.35", "O10 | 2.85 -1.98 -0.15 | 0.00 0.00 0.01 | 0.00 0.00 | -1.42 -1.42", "O11 | -1.77 3.06 -2.80 | -0.01 0.01 -0.01 | 0.00 0.00 | -1.41 -1.41", "O12 | -2.20 3.08 -0.17 | -0.06 0.04 0.05 | 0.00 0.00 | -1.42 -1.41"]}, "curves_in_HSE06": {"columns": "x | Q in u½Å | the cell's energy in eV above its own minimum, of Si_Hf–N_i(-2) | of Si_Hf–N_i(-3). Brackets mark a point that the curve leaves out, as one charge's electrons are changing their state there or before it, and a dash one that wasn't obtained.", "points": ["-1.55 | -5.12 | 2.622 | (6.136)", "-1.15 | -3.82 | 1.414 | (4.697)", "-0.76 | -2.53 | 0.606 | 3.246", "-0.37 | -1.23 | 0.141 | 2.003", "0.00 | 0.00 | 0.000 | 1.087", "0.25 | 0.83 | 0.063 | 0.621", "0.50 | 1.65 | 0.253 | 0.280", "0.75 | 2.48 | 0.571 | 0.071", "1.00 | 3.31 | 1.019 | 0.000", "1.35 | 4.47 | 1.870 | 0.148", "1.70 | 5.64 | 2.976 | 0.611", "2.05 | 6.80 | (3.976) | 1.412", "2.41 | 7.98 | – | 2.614"]}, "host_crystal": {"primitive_cell_Å": ["5.1136 0.0000 -0.0068", "0.0000 5.1816 0.0000", "-0.8647 0.0000 5.2237"], "supercell_matrix": [[-1, 2, -1], [1, 2, 1], [2, -1, -1]], "nearest_image_Å": 12.4, "means_over_directions_in_r²SCAN": {"optical_permittivity": 4.55, "static_permittivity": 17.6, "mean_longitudinal_optical_phonon_meV": 83}, "masses_of_one_band_and_valley_in_HSE06": {"electron": {"density_of_states": 1.6, "harmonic_mean": 1.3}, "hole": {"density_of_states": 3.1, "harmonic_mean": 2.7}}}, "notes_on_the_results": {"notes_with_values_in_HSE06_unless_they_name_another_method": ["In Si_Hf–N_i(-2), Si has left its site.", "Si_Hf–N_i(-2) is never the lowest charge (a negative U), by at least 1.32 eV: -1 and -3 are equal at 3.67 eV from the valence band's edge.", "This Si_Hf–N_i(-3) lies 0.92 eV above the lowest that was found at that charge, and so is metastable. The level between the two charges' lowest states is at 2.35 eV from the valence band's edge.", "In Si_Hf–N_i(-3), Si has left its site."]}, "run_times": ["HSE06 relaxation and search for lower electronic states in our DFT code, 4 runs (145 atoms): 30 to 46 s each on one H100.", "HSE06 in our DFT code: both charges' relaxations, the points of both curves, and the searches for lower electronic states (145 atoms): 270 s on one H100.", "HSE06 relaxation of the perfect supercell, and band edges in the primitive cell, in our DFT code (144 atoms): 19 s on one H200.", "HSE06 electron–phonon couplings with the band edges in our DFT code (145 atoms): 166 s on one H100.", "DD-r²SCAN in our DFT code: both charges' relaxations, the points of both curves, and the searches for lower electronic states (145 atoms): 305 s on one H100.", "DD-r²SCAN relaxation of the perfect supercell, and band edges in the primitive cell, in our DFT code (144 atoms): 17 s on one H200.", "HISS in our DFT code: both charges' relaxations, the points of both curves, and the searches for lower electronic states (145 atoms): 374 s on one H100.", "HISS relaxation of the perfect supercell, and band edges in the primitive cell, in our DFT code (144 atoms): 49 s on one H200.", "r²SCAN in our DFT code: both charges' relaxations, the points of both curves, and the searches for lower electronic states (145 atoms): 1,830 s on 32 vCPUs (Intel Xeon Platinum 8488C).", "r²SCAN relaxation of the perfect supercell, and band edges in the primitive cell, in our DFT code (144 atoms): 20 s on 32 vCPUs (AMD EPYC)."]}